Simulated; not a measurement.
{"formula": "NiAu2", "space_group": "I4/mmm", "property": "plasma frequency and Fermi velocity", "method": {"name": "r²SCAN", "program": "The DFT code and BoltzTraP2 26.3.1", "known_error": "In our tests on 28 metals, its plasma frequencies missed the measured ones by 13% in the median and were mostly too high, most of all in the magnets Fe and FeSn, at 1.7 and 2.6 times the measured."}, "notes": ["BoltzTraP2 interpolated the bands from 4730 irreducible k-points. The sums over the Fermi surface are at 300 K, without spin–orbit coupling, averaged over magnetic domains. The plasma frequency is Drude's, unscreened. All electrons are taken to have one mean free path λ, which isn't calculated. Correlations that make electrons heavier are left out.", "These are the figures of the magnetic order that is given, and can change much with that order."], "caution": "The crystal's structure or ground state is in some doubt; see the notes after the results.", "values": {"plasma_frequency_eV": 5.2, "rms_fermi_velocity_1e5_m_per_s": 5.76, "resistivity_times_mean_free_path_1e-16_ohm_m2": 11.9, "lowest_plasma_frequency_eV": 5.2, "highest_plasma_frequency_eV": 5.22, "resistivity_times_mean_free_path_along_best_axis_1e-16_ohm_m2": 11.8, "resistivity_times_mean_free_path_along_worst_axis_1e-16_ohm_m2": 12.1}, "structure": {"cell": {"a": 2.887, "c": 11.031}, "sites": [["Ni", "2a", 0, 0, 0], ["Au", "4e", 0, 0, 0.3466]], "relaxed_in": "r²SCAN", "starting_structure": "a calculated one from the Alexandria database"}, "ground_state": {"method": "r²SCAN", "program": "dft", "energy_above_hull_meV_per_atom": 77, "magnetic_order": "antiferromagnetic"}, "notes_on_the_results": {"notes": ["The plasma frequency is 5.20 eV in the ab plane and 5.22 along c, with a root mean square of 5.20. On their own k-mesh, these sums have 0.48 states per eV and atom at the Fermi level.", "The resistivity times λ is 11.8 × 10⁻¹⁶ Ω m² in the ab plane and 12.1 along c, with a harmonic mean of 11.9.", "The remaining notes are on the crystal's structure and ground state.", "Only some starts reach its moments, and DFT often gives such a metal moments that the real one lacks, so this one's may not be real.", "In its magnetic order, a distortion strains the crystal by up to 0.6%, which is averaged out in the structure that is given."]}, "run_times": {"this_property": ["r²SCAN single point with band energies, 15 runs (6 atoms, 972 k-points, spin-polarised): from 27 s (bands at 534 k-points) to 51 s (bands at 675 k-points) on 16 vCPUs (Intel Xeon), summing to 8.9 min.", "BoltzTraP2, band interpolation and Boltzmann transport, 3 runs (6 atoms, 14 bands): from 22 s (213 irreducible k-points) to 44 s (1,602 irreducible k-points) on 4 vCPUs (AMD EPYC), summing to 1.8 min.", "BoltzTraP2, band interpolation and Boltzmann transport (6 atoms, 14 bands, 4,730 irreducible k-points): 98 s on 32 vCPUs (AMD EPYC).", "Together these used 3.4 vCPU-hours."]}}